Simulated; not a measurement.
{"formula": "CrN2", "space_group": "P-6m2", "property": "second-order optical susceptibility", "method": {"name": "r²SCAN perturbation theory to third order, for the electrons at low frequency with the ions held", "program": "The DFT code, with our own scripts for the figures over directions", "known_error": "In our tests on CdTe, ZnGeP₂, GaAs and ZnO, whose gaps in r²SCAN are under 1.5 eV, the largest entries were 1.2, 1.2, 1.35 and 3.2 times those measured with infrared light (ZnO's by Zu et al., arXiv:2304.14532), and a smaller entry was far rougher."}, "notes": ["The response has local fields but no excitons, and keeps r²SCAN's own gap, which is about 0.6 eV on its k-mesh, though a mesh can miss the band edges.", "d is half of χ⁽²⁾, in Voigt's notation with x along a and z along c. Symmetry, and Kleinman's at low frequency, gives the entries that aren't listed, and all change sign in the inverted crystal.", "A powder's d is Kurtz and Perry's root mean square over orientations, which ignores phase matching. The largest d is a size, without its sign.", "A direction in square brackets is a lattice vector's."], "caution": "The crystal's structure or ground state is in some doubt; see the notes after the results.", "values": {"powder_d_pm_per_V": 35.1, "largest_d_with_pump_and_harmonic_polarised_alike_pm_per_V": 50.9, "light_polarised_for_that_d": "along [1 −1 0]", "d_pm_per_V": {"d22": -50.9}, "refractive_indices_for_light_polarised": {"across c": 4.562, "along c": 4.52}, "miller_ratio_pm_per_V": 0.005}, "structure": {"cell": {"a": 2.707, "c": 3.678}, "sites": [["Cr", "1a", 0, 0, 0], ["N", "2h", "1/3", "2/3", 0.3169]], "relaxed_in": "r²SCAN", "starting_structure": "a calculated one from the Alexandria database"}, "ground_state": {"method": "r²SCAN", "program": "dft", "energy_above_hull_meV_per_atom": 254, "magnetic_order": "none"}, "notes_on_the_results": {"notes": ["Miller's ratio is the powder's d over the cube of the mean linear susceptibility. The run bounds its own numerical error at 0.07 pm/V in an entry of d.", "The remaining notes are on the crystal's structure and ground state.", "Another structure of this formula, one built by analogy in space group P6_3/mmc, lies 18 meV per atom below the crystal.", "At its size, the gap in r²SCAN is typically 20 to 40% too narrow, by our tests, and can be under half the real one."]}, "run_times": {"this_property": ["r²SCAN DFPT Raman tensors and χ⁽²⁾ with their ground state (3 atoms, 486 k-points, 1,960-point k-mesh for the density and further k-points of its own for the field's response): 24 s on 16 vCPUs (Intel Xeon)."]}}